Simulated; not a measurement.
{"subject": "Segregation of Cu to the coincidence interface of Mo(110) with bcc Ta(110)", "series": ["Guests at the coincidence interface of Mo(110) with bcc Ta(110), in which the guest changes", "Cu at the interfaces of Mo (bcc), in which the other material or the faces that meet changes"], "method": "Plane-wave PAW r²SCAN, at a cutoff of 450 eV, with no spin–orbit coupling, zero-point energy or entropy. The periodic cell has 87 sites and one guest for every 0.63 nm² of the interface, 8.2 Å from its images. Its size is fixed, and its second interface, whose atoms are held, is 13.6 Å away across the Mo. The learned potential PET-MAD proposed forms at the interface from 34 starts. r²SCAN relaxed 7 of those forms, mostly the likeliest to be lowest. The perfect crystal, in a cell of 128 sites, was searched likewise. The starts had the guest both on sites and in holes, and an atom that it replaces goes to the perfect crystal. The interface has more symmetry than the whole cell, so some of the forms that were relaxed may be near copies. Only the lowest of any that match is listed. A guest beside a vacancy wasn't tried, and a large one may lie lower there. Nor was it tried on the sites of the Ta or inside that, where it may lie lower. Relaxations ran to 0.015 eV/Å, looser than the program's default, on 6 k-points with a Gaussian smearing of 0.25 eV. Each energy is a single point on 38 k-points, at a smearing of 0.15 eV, with a search for lower electronic states, extrapolated to no smearing. In those the program solves a few k-points and interpolates to the rest, which isn't its default, and the search's trials take a coarser mesh. The other cells' meshes are about as dense. The other methods are such single points on r²SCAN's lowest structures, scaled to their own volume of Mo: PBEsol (360 eV, lengths × 0.9932) and RPBE (360 eV, lengths × 1.008). Neighbours are an element's atoms up to 1.25 times as far as its nearest. A segregation energy is a form's energy less that of the guest's lowest form in the perfect crystal, so a negative one means that the interface binds it. Whether the guest would dissolve or precipitate isn't tested.", "known_errors": "In our tests on 6 cases at interfaces, twice the area moved the lowest segregation energy by 0.04 eV on average (8% of the mean size, and at most 0.11 eV), and the change in the work of separation by 0.07 eV on average (8% of the mean size, and at most 0.18 eV). Harder searches on other potentials found a form over 0.05 eV lower, in the bulk or at the interface, in none of 20 random cases, and on the faces in 4 of 20. None of those tests had a compound wire or SiO2. ", "lab_check": "Too few measurements could be compared to pass or fail our segregation energies at interfaces. Against the only one, a loosely measured enthalpy at Al's interface with Al₂O₃, r²SCAN bound the guest too weakly, by 57% of the measured size.", "clean_interface": {"method": "r²SCAN", "surface_cells_of_wire_and_partner": [9, 8], "angle_between_their_shortest_lattice_vectors_deg": 19.5, "wire_strain_percent": 0, "partner_principal_strains_percent": [1.1, 1.1], "wire_thickness_A": 13.6, "partner_thickness_A": 9.3, "wire_atoms_in_a_full_layer": 9, "wire_atoms_added_at_the_interface": 1, "wires_outer_layers": [{"atoms": 1, "spacing_from_the_partners_first_layer_A": 0.08}, {"atoms": 9, "spacing_from_the_partners_first_layer_A": 2.32}], "pairs_across_the_interface": {"Mo-Ta": {"shortest_A": 2.66, "within_3.89_A": {"pairs_per_nm2": 64.9, "mean_A": 3.0}}}, "work_of_separation_J_m2": 5.29, "parted_face": "The faces keep the interface's own arrangement or number of atoms, so they aren't both perfect.", "work_of_adhesion_against_a_perfect_face_J_m2": 5.01, "work_of_parting_one_layer_within_the_wire_J_m2": 6.02, "found_by": "learned potentials' searches over translations and the number of the wire's atoms, with the lowest forms relaxed in r²SCAN. The orientation and termination were chosen, and the interface was kept sharp."}, "doubts": ["Some of these results are doubtful; see the notes after them."], "in_the_perfect_crystal": [{"form": "in place of Mo", "r²SCAN": {"site_without_the_guest": {"neighbours": "14 Mo at a mean 2.91 Å", "Voronoi_volume_A3": 15.6}, "guest_to_neighbours_A": {"Mo": [2.74, 2.75, 2.75, 2.75, 2.75, 2.75, 2.75, 2.75, 3.1, 3.1, 3.1, 3.1, 3.1, 3.1]}, "guest_Voronoi_volume_A3": 15.7, "largest_move_of_the_host_A": 0.05, "guest_Bader_charge_e": -0.36}}], "at_the_interface": [{"form": "in place of Mo, 1.0 Å from the plane, towards the Ta (the roomiest site)", "r²SCAN": {"site_without_the_guest": {"neighbours": "4 Mo at a mean 2.96 Å and 7 Ta at a mean 2.81 Å", "Voronoi_volume_A3": 16.6}, "guest_off_that_site_A": 0.43, "guest_to_neighbours_A": {"Mo": [2.55, 2.56, 2.94, 2.94], "Ta": [2.64, 2.67, 2.67, 2.74, 2.74, 2.96, 3.09]}, "guest_Voronoi_volume_A3": 15.2, "largest_move_of_the_host_A": 0.31, "guest_Bader_charge_e": -0.87, "segregation_energy_eV": -0.8}}, {"form": "in place of Mo, 3.5 Å from the plane", "r²SCAN": {"site_without_the_guest": {"neighbours": "14 Mo at a mean 2.90 Å", "Voronoi_volume_A3": 15.5}, "guest_to_neighbours_A": {"Mo": [2.71, 2.72, 2.73, 2.74, 2.74, 2.74, 2.74, 2.75, 3.07, 3.07, 3.09, 3.09, 3.11, 3.13]}, "guest_Voronoi_volume_A3": 15.5, "largest_move_of_the_host_A": 0.05, "guest_Bader_charge_e": -0.35, "segregation_energy_eV": 0.12}}, {"form": "in place of Mo, 1.3 Å from the plane", "r²SCAN": {"site_without_the_guest": {"neighbours": "11 Mo at a mean 2.92 Å and 3 Ta at a mean 2.94 Å", "Voronoi_volume_A3": 15.8}, "guest_to_neighbours_A": {"Mo": [2.72, 2.73, 2.73, 2.73, 2.74, 2.74, 3.07, 3.09, 3.11, 3.12, 3.12], "Ta": [2.75, 2.79, 3.29]}, "guest_Voronoi_volume_A3": 15.7, "largest_move_of_the_host_A": 0.07, "guest_Bader_charge_e": -0.43, "segregation_energy_eV": 0.21}}, {"form": "in place of Mo, 3.5 Å from the plane (the tightest site)", "r²SCAN": {"site_without_the_guest": {"neighbours": "14 Mo at a mean 2.90 Å", "Voronoi_volume_A3": 15.5}, "guest_to_neighbours_A": {"Mo": [2.73, 2.73, 2.73, 2.73, 2.74, 2.74, 2.75, 2.75, 3.07, 3.09, 3.09, 3.1, 3.12, 3.13]}, "guest_Voronoi_volume_A3": 15.5, "largest_move_of_the_host_A": 0.06, "guest_Bader_charge_e": -0.35, "segregation_energy_eV": 0.21}}], "lowest_form": {"segregation_energy_eV": {"r²SCAN": -0.8, "PBEsol": -0.74, "RPBE": -0.71}, "agreement": "The methods agree on the sign. In r²SCAN, PBEsol and RPBE the interface binds the guest. They span 0.09 eV, or 11% of the largest."}, "cohesion": {"method": "The cell is parted between its two materials by 13 Å of vacuum, with a dipole correction, and relaxed. The change in the work of separation is the guest's energy on the faces less that in its lowest form at the interface (Rice and Wang's measure), so a positive one strengthens it and a negative one embrittles it. This is ideal brittle parting, with no plasticity, and it matters only as far as the guest gathers there. r²SCAN relaxed 2 of the potential's forms on the faces. The two materials stay joined at the cell's second interface.", "lab_check": "This sort missed its lab check, of the sign of a guest's effect on adhesion. With the guest in the lowest form that counted on either face, r²SCAN (in some cases r²SCAN+rVV10) had the right sign in 12 of 13 cases where it lowers a measured adhesion, and in 6 of 11 where it raises one (3 of 11 before we found values on oxides' faces unsound, and stopped counting them). With the guest kept on the wire's face those were 9 of 13 and 9 of 11. Most of the measurements are loose, and a bare face can be far more reactive than a real one.", "doubts": ["Some of these results are doubtful; see the notes after them."], "with_the_guest_on_the_face_of_the_wire": {"form": "in place of Mo, in the outermost plane of the face of Mo, which is only of adatoms", "r²SCAN": {"site_without_the_guest": {"neighbours": "4 Mo at a mean 2.58 Å"}, "guest_to_neighbours_A": {"Mo": [2.5, 2.5, 2.86, 2.92]}, "largest_move_of_the_host_A": 0.07, "guest_Bader_charge_e": -0.28, "change_in_work_function_eV": 0.42, "segregation_energy_eV": -1.79}, "change_in_work_of_separation_eV_per_guest": {"r²SCAN": -1.0, "PBEsol": -1.09, "RPBE": -1.1}, "at_this_coverage": {"r²SCAN": {"J_m2": -0.25, "percent_of_the_clean_work": -4.8}}, "agreement": "The methods agree on the sign. In r²SCAN, PBEsol and RPBE it lowers the work of this parting, which isn't the easiest. They span 0.10 eV, or 9% of the largest."}, "with_the_guest_on_the_face_of_the_other_material": {"form": "1.9 Å beyond the outermost plane of the face of Ta, with one Mo site left empty on the other face", "r²SCAN": {"site_without_the_guest": {"neighbours": "4 Mo at a mean 2.58 Å"}, "guest_to_neighbours_A": {"Ta": [2.56, 2.56, 2.92, 2.94]}, "largest_move_of_the_host_A": 0.12, "guest_Bader_charge_e": -0.47, "change_in_work_function_eV": -0.33, "segregation_energy_eV": -2.16}, "change_in_work_of_separation_eV_per_guest": {"r²SCAN": -1.37, "PBEsol": -1.38, "RPBE": -1.43}, "at_this_coverage": {"r²SCAN": {"J_m2": -0.35, "percent_of_the_clean_work": -6.6}}, "agreement": "The methods agree on the sign. In r²SCAN, PBEsol and RPBE it lowers the work of separation of the interface. They span 0.06 eV, or 4% of the largest."}, "notes_on_the_results": {"doubts": ["The site that is left empty held a loosely bound atom. The value with the guest on the Ta includes that gain, while those of guests that leave no site empty don't."]}}, "structure": {"about": "The lowest form at the interface, relaxed in r²SCAN, in Å, from the guest outwards. The interface is normal to z.", "cell": [[8.186, 0.0, 0.0], [-2.729, 7.718, 0.0], [-0.627, 1.257, 22.919]], "atoms": "Cu 0.00 0.00 0.00; Mo 0.92 1.30 -2.00; Mo -0.94 -1.32 -1.98; Ta 0.20 0.26 2.62; Ta 2.64 -0.04 0.37; Ta -0.92 2.48 0.36; Ta 1.03 -2.50 0.40; Ta -2.70 0.13 0.40; Mo -1.83 1.27 -1.92; Mo 1.81 -1.30 -1.92; Ta -1.69 -2.39 0.42; Ta 1.77 2.50 0.43; Ta -2.59 -0.82 2.94; Ta 0.09 -2.75 2.93; Mo -0.03 -0.04 -4.15; Mo 3.62 1.27 -1.92; Ta -2.42 2.06 2.89; Mo -0.01 -3.86 -1.91; Ta 0.17 3.24 2.84; Ta 2.77 -1.60 2.90; Ta 3.02 1.25 2.84; Ta -3.70 2.68 0.42; Ta 3.76 -2.60 0.43; Mo -0.94 2.54 -4.15; Mo 2.71 -0.04 -4.15; Mo -2.76 -0.04 -4.14; Mo 0.88 -2.62 -4.14; Mo 4.55 -1.30 -1.91; Mo 2.72 -3.88 -1.92; Mo 1.80 2.54 -4.16; Mo -1.85 -2.62 -4.16; Ta -2.60 -3.65 2.82; Ta -1.09 1.22 5.11; Ta 1.55 -0.65 5.11; Ta -1.15 -1.65 5.16; Ta 1.58 2.23 5.14; Mo -3.66 2.53 -4.13; Mo 3.60 -2.61 -4.13; Ta -3.87 0.31 5.16; Mo 0.87 1.23 -6.37; Mo -0.95 -1.35 -6.37; Ta -1.17 4.13 5.15; Mo 1.78 -1.35 -6.37; Mo -1.87 1.23 -6.37; Mo 5.45 -3.86 -1.92; Ta 4.27 -2.60 5.17; Ta -3.89 3.18 5.15; Mo 3.60 1.23 -6.37; Ta 0.37 0.25 7.42; Mo -0.05 -3.92 -6.37; Ta -2.40 -0.54 7.45; Ta 0.16 -2.64 7.45; Mo 4.51 -1.35 -6.37; Mo 2.68 -3.92 -6.37; Ta 0.19 3.13 7.45; Ta 3.03 1.41 7.45; Ta 2.97 -1.59 7.43; Ta -2.49 2.27 7.48; Ta -2.61 -3.43 7.42; Mo -0.07 -0.08 -8.61; Mo -0.97 2.49 -8.60; Mo 2.67 -0.08 -8.61; Mo -2.79 -0.09 -8.60; Mo 0.85 -2.66 -8.61; Mo 1.76 2.49 -8.61; Mo -1.88 -2.66 -8.61; Mo 5.41 -3.92 -6.37; Mo -3.70 2.48 -8.61; Mo 3.58 -2.66 -8.61; Mo -0.80 1.16 9.80; Mo 0.16 -1.39 9.87; Mo 1.93 1.10 9.87; Mo -2.54 -1.53 9.87; Mo -3.48 1.08 9.84; Mo 2.90 -1.45 10.02; Mo 1.16 3.70 9.87; Mo -1.62 3.72 9.84; Mo 0.82 1.19 -10.82; Mo -1.00 -1.39 -10.82; Mo 1.70 -1.36 -10.83; Mo -1.89 1.18 -10.85; Mo -4.29 3.63 9.80; Mo 3.57 1.17 -10.82; Mo -0.06 -3.97 -10.82; Mo 4.47 -1.40 -10.82; Mo 2.65 -3.97 -10.82; Mo 5.42 -3.99 -10.83"}, "notes_on_the_results": {"doubts": ["One added Mo atom has entered the first layer of Ta, so this interface isn't quite sharp, and further mixing wasn't tried."]}, "run_times": ["relaxations with the learned potential PET-MAD, which propose the guest's sites, 3 runs (87 to 128 atoms): 75 to 134 s each on 16 vCPUs (AMD EPYC, Intel Xeon).", "r²SCAN relaxation, 17 runs (87 to 129 atoms): 177 to 1,195 s each on 8 vCPUs (AMD EPYC, Intel Xeon).", "r²SCAN single point, with a search for lower electronic states, in the DFT code (128 atoms): 340 s on 16 vCPUs (AMD EPYC).", "r²SCAN single point, with a search for lower electronic states, in the DFT code, 3 runs (87 to 128 atoms): 45 to 73 s each on one H100.", "PBEsol stresses of the perfect crystal, for its lattice, in the DFT code (1 atoms): 5 s on 16 vCPUs (AMD EPYC).", "PBEsol single point, with a search for lower electronic states, in the DFT code, 2 runs (128 atoms): 23 to 25 s each on one H200.", "RPBE stresses of the perfect crystal, for its lattice, in the DFT code (1 atoms): 4 s on 16 vCPUs (AMD EPYC).", "RPBE single point, with a search for lower electronic states, in the DFT code (128 atoms): 21 s on one H100.", "RPBE single point, with a search for lower electronic states, in the DFT code (128 atoms): 15 s on one H200.", "r²SCAN single point, with a search for lower electronic states, in the DFT code, 7 runs (87 atoms): 863 to 1,150 s each on 8 vCPUs (AMD EPYC).", "PBEsol single point, with a search for lower electronic states, in the DFT code, 5 runs (87 atoms): 484 to 1,450 s each on 8 vCPUs (Intel Xeon).", "RPBE single point, with a search for lower electronic states, in the DFT code, 5 runs (87 atoms): 449 to 1,616 s each on 8 vCPUs (AMD EPYC, Intel Xeon).", "r²SCAN single point, with a search for lower electronic states, in the DFT code, in which at least one calculation stopped for want of memory, 3 runs (87 atoms): 111 to 2,020 s each on 8 vCPUs (AMD EPYC, Intel Xeon).", "r²SCAN single point, with a search for lower electronic states, in the DFT code (87 atoms): 54 s on one H200."]}